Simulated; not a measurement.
{"material": "R-3m PdCoO₂(0001) on Pm-3n W(111)", "family": "joints between two conductors", "design": {"substrate": "W Pm-3n", "film": "PdCoO2", "fit": 1}, "method": "One abrupt interface between two stoichiometric slabs in vacuum, at 0 K, with the film strained to the substrate. Indices are on the axes of each space group's standard setting. Each crystal was relaxed beforehand in r²SCAN+rVV10 in VASP. The learned potential PET-MAD ranked its faces and endings, and with D3 chose the arrangement, and but for magnetic metals and some other magnets set the film's thinning and inner displacements and each slab's far face, which DFT holds as they are. r²SCAN+rVV10 in our DFT code (PAW, 480 eV, dipole correction) relaxed up to 6 Å on each side of the interface, and the same atoms of each slab alone, for up to three pairs of endings. The values are those of the pair with the highest work of separation less the cost of its two cuts, which is the potential's less what the bare slabs gain in DFT.", "check_against_measurements": {"summary": "The works were compared with published values for 30 pairs. The 6 pairs of solid elements, whose values rest on estimated surface energies, were 0.27 J/m² off (root mean square), but the 24 of a metal on a carbide, nitride or boride, mostly measured as liquid drops and then raised by 28% (the median by which the solid metals' calculated surface energies exceed their liquids' measured surface tensions), were 1.3 J/m² too high on average, and their differences hardly beat predicting none (1.15 against 1.26 J/m²). The work functions of 41 faces, nearly all of elements, were 0.31 eV off, and 0.11 eV too low on average. Works between other compounds, and the distance, are unchecked. About a fifth of the library was added after this comparison: most of its magnets, ordered alloys and semimetals, every crystal of over 24 atoms, and those with Pr, Nd or a noble gas.", "properties": {"work of separation": {"bar": "missed, with an error in a change of 1.18 J/m², against a bar of 0.45 and 1.44 for predicting no change", "least_change_taken_as_resolved": "1.45 J/m²"}, "contact potential": {"bar": "missed, with an error in a change of 0.41 eV, against a bar of 0.30 and 0.82 for predicting no change", "least_change_taken_as_resolved": "0.45 eV"}}}, "warnings": ["Nothing tests how far the two crystals would react in time, or whether this interface could be grown. Other faces, endings or oxygen contents can give very different values."], "caution": "Some of these results are doubtful; see the notes after them.", "substrate": {"formula": "W", "space_group": "Pm-3n", "lattice_lengths_A": [5.037, 5.037, 5.037], "face": "(111)", "cells_in_the_ending": 1, "outer_planes_before_relaxing": "W₃, W at 0.7 Å, W₃ at 1.5 Å, W at 2.2 Å", "bare_work_function_eV": 4.49}, "film": {"formula": "PdCoO2", "space_group": "R-3m", "lattice_lengths_A": [2.817, 2.817, 17.74], "face": "(0001)", "cells_in_the_ending": 1, "outer_planes_before_relaxing": "Pd, O at 2.0 Å, Co at 3.0 Å", "on_the_relaxed_bare_face": "each element's outermost atom lies at a depth of 0.0 Å for Pd, 2.1 Å for O and 3.1 Å for Co", "note": "The lattice lengths are the unstrained crystal's, and the bare levels the strained film's.", "bare_work_function_eV": 4.85}, "fit": "7 cells of PdCoO₂(0001) on 1 of W(111), with [41-50] along [10-1], in 43.9 Å² and 88 atoms; the film is strained by −4.4% and −4.4% in the plane and +2.1% along its normal", "values": {"work_of_separation_J_per_m2": 6.3, "shortest_distance_across_A": 2.52, "contact_potential_eV": 0.35}, "standard_errors": {"work_of_separation_J_per_m2": 0.11, "contact_potential_eV": 0.07, "shortest_distance_across_A": 0.01}, "definitions": {"work_of_separation_J_per_m2": "The energy to part the interface into two relaxed slabs, with the film still strained.", "shortest_distance_across_A": "The shortest distance between an atom of the substrate and one of the film.", "contact_potential_eV": "The film's work function less the substrate's, on the bare faces that join.", "standard_errors": "Rough allowances for tied endings, a field in a slab, charge in r²SCAN's bands or a semimetal's gap on the k-mesh. They aren't statistical, and leave out the method's own error."}, "search": ["the learned potential PET-MAD, with D3's dispersion, relaxed 128 placings of 4 pairs of endings, and has a work of separation of 6.18 J/m² for this one", "W ends, before relaxing and in one cell of its face, in W₃, W at 0.7 Å, W₃ at 1.5 Å, W at 2.2 Å", "PdCoO₂ ends, before relaxing and in one cell of its face, in Pd, O at 2.0 Å, Co at 3.0 Å"], "other_endings": ["in the same DFT with W ending in W, W₃ at 0.7 Å, W at 1.5 Å, W₃ at 2.2 Å, which ranks 0.22 J/m² behind: contact potential +0.49 eV and work of separation 6.07 J/m², with a bare work function of 4.36 eV for W and Pd–W nearest across (its joined cell's furthest atom, of Pd, moved 0.37 Å)", "in the same DFT with W ending in W, W₃ at 0.7 Å, W at 1.5 Å, W₃ at 2.2 Å and PdCoO₂ ending in O, Co at 1.0 Å, O at 1.9 Å, which ranks 1.08 J/m² behind: contact potential +3.60 eV and work of separation 5.25 J/m², with a bare work function of 4.36 eV for W, a bare work function of 7.96 eV for PdCoO₂ and O–W nearest across (its joined cell's furthest atom, of W, moved 0.23 Å)", "another pair of endings ties with the first, in this ranking or in the potential's alone, so its values could have come first"], "bonding": "shortest distance across 2.52 Å (Pd–W, the film's atom first); contacts within 1.17 times their covalent radii and 0.7 Å of both atoms' shortest: Pd–W 41.0 per nm² at 2.52–3.04 Å", "structure": {"cell_A": [[7.123, 0.0, 0.0], [-3.562, 6.169, 0.0], [0.0, 0.0, 35.84]], "symbols": "W W W W W W W W W W W W W W W W W W W W W W W W W W W W W W W W O Co O Pd O Co O Pd O Co O Pd O Co O Pd O Co O Pd O Co O Pd O Co O Pd O Co O Pd O Co O Pd O Co O Pd O Co O Pd O Co O Pd O Co O Pd O Co O Pd", "substrate_atoms": 32, "positions_from_the_learned_potential_A": [[0.0, 4.12, 6.66], [2.88, 4.62, 7.24], [1.69, 0.17, 7.24], [6.13, 1.37, 7.24], [3.57, 2.06, 7.82], [0.92, 5.61, 8.52], [-1.75, 4.15, 8.52], [0.84, 2.57, 8.52], [0.0, 0.0, 9.34], [2.7, 0.52, 10.02], [5.32, 2.08, 10.02], [2.66, 3.57, 10.02], [0.0, 4.11, 10.75], [0.89, 1.54, 11.46], [5.35, 0.0, 11.46], [4.45, 4.63, 11.46], [3.56, 2.06, 12.19], [-0.89, 2.56, 12.93], [1.79, 4.12, 12.93], [-0.9, 5.66, 12.93], [0.0, 0.0, 13.7], [4.41, 3.56, 14.38], [1.83, 2.04, 14.38], [4.44, 0.57, 14.38], [0.0, 4.12, 14.97], [2.68, 4.64, 15.86], [1.77, 0.0, 15.87], [6.24, 1.53, 15.86], [3.56, 2.06, 16.78], [0.67, 5.67, 17.06], [-1.68, 3.91, 17.05], [1.01, 2.76, 17.05], [3.05, 0.58, 29.18], [2.03, 1.76, 28.26], [1.01, 2.94, 27.21], [1.01, 2.93, 25.24], [1.0, 2.93, 23.26], [3.04, 0.58, 22.25], [2.01, 1.75, 21.24], [2.05, 1.71, 19.12], [-0.0, 4.11, 29.18], [-1.02, 5.29, 28.26], [1.52, 0.29, 27.21], [1.52, 0.29, 25.24], [1.52, 0.29, 23.26], [-0.02, 4.11, 22.24], [-1.04, 5.29, 21.25], [-1.04, 5.31, 19.13], [-2.55, 4.99, 29.18], [3.56, 6.17, 28.26], [6.1, 1.17, 27.21], [6.09, 1.17, 25.24], [6.09, 1.18, 23.26], [-2.57, 5.01, 22.24], [3.55, 6.17, 21.23], [7.12, 0.0, 18.02], [0.5, 1.47, 29.18], [-0.51, 2.64, 28.26], [-1.53, 3.82, 27.21], [-1.54, 3.82, 25.24], [-1.54, 3.82, 23.26], [0.49, 1.45, 22.24], [-0.53, 2.63, 21.25], [-0.52, 2.61, 19.13], [5.08, 2.35, 29.18], [4.07, 3.52, 28.26], [3.05, 4.7, 27.21], [3.04, 4.7, 25.24], [3.04, 4.69, 23.26], [5.07, 2.36, 22.25], [4.05, 3.54, 21.24], [4.02, 3.54, 19.13], [2.54, 3.23, 29.18], [1.52, 4.4, 28.26], [0.5, 5.58, 27.21], [0.5, 5.58, 25.24], [0.5, 5.58, 23.26], [2.52, 3.22, 22.25], [1.52, 4.41, 21.25], [1.55, 4.41, 19.13], [2.03, 5.87, 29.18], [4.57, 0.88, 28.26], [3.56, 2.05, 27.21], [3.55, 2.05, 25.24], [3.55, 2.05, 23.26], [2.04, 5.88, 22.24], [4.58, 0.88, 21.24], [4.61, 0.92, 19.13]], "relaxed_positions_A": [[0.0, 4.12, 6.66], [2.88, 4.62, 7.24], [1.69, 0.17, 7.24], [6.13, 1.37, 7.24], [3.57, 2.06, 7.82], [0.92, 5.61, 8.52], [-1.75, 4.15, 8.52], [0.84, 2.57, 8.52], [0.0, 0.0, 9.34], [2.7, 0.52, 10.02], [5.32, 2.08, 10.02], [2.66, 3.57, 10.02], [0.0, 4.11, 10.75], [0.89, 1.54, 11.46], [5.35, 0.0, 11.46], [4.45, 4.63, 11.46], [3.56, 2.06, 12.19], [-0.89, 2.56, 12.92], [1.79, 4.12, 12.92], [-0.9, 5.66, 12.92], [-0.0, -0.0, 13.69], [4.42, 3.57, 14.39], [1.82, 2.04, 14.39], [4.44, 0.56, 14.38], [-0.0, 4.11, 14.99], [2.66, 4.62, 15.84], [1.79, -0.0, 15.84], [6.23, 1.55, 15.84], [3.56, 2.06, 16.79], [0.69, 5.66, 17.1], [-1.68, 3.94, 17.1], [0.99, 2.75, 17.1], [3.05, 0.59, 29.25], [2.03, 1.76, 28.32], [1.02, 2.94, 27.28], [1.01, 2.94, 25.31], [1.01, 2.94, 23.31], [3.05, 0.59, 22.29], [2.02, 1.75, 21.28], [2.04, 1.71, 19.14], [-0.0, 4.11, 29.25], [-1.02, 5.29, 28.32], [1.53, 0.29, 27.28], [1.52, 0.29, 25.31], [1.52, 0.29, 23.31], [-0.01, 4.11, 22.3], [-1.03, 5.29, 21.29], [-1.03, 5.31, 19.17], [-2.54, 4.99, 29.25], [3.56, 6.17, 28.32], [6.11, 1.18, 27.28], [6.1, 1.17, 25.31], [6.09, 1.18, 23.31], [-2.56, 5.0, 22.29], [3.55, 6.17, 21.28], [7.12, -0.01, 17.92], [0.51, 1.47, 29.25], [-0.51, 2.64, 28.32], [-1.53, 3.82, 27.28], [-1.53, 3.82, 25.31], [-1.54, 3.82, 23.31], [0.5, 1.46, 22.29], [-0.52, 2.64, 21.29], [-0.53, 2.63, 19.17], [5.09, 2.35, 29.25], [4.07, 3.53, 28.32], [3.05, 4.7, 27.28], [3.05, 4.7, 25.31], [3.04, 4.7, 23.31], [5.08, 2.35, 22.3], [4.05, 3.53, 21.28], [4.01, 3.54, 19.14], [2.54, 3.23, 29.25], [1.53, 4.41, 28.32], [0.51, 5.58, 27.28], [0.5, 5.58, 25.31], [0.5, 5.58, 23.31], [2.53, 3.23, 22.29], [1.52, 4.41, 21.29], [1.54, 4.4, 19.17], [2.04, 5.88, 29.25], [4.58, 0.88, 28.32], [3.56, 2.06, 27.28], [3.55, 2.06, 25.31], [3.55, 2.06, 23.31], [2.04, 5.88, 22.29], [4.58, 0.88, 21.28], [4.62, 0.92, 19.14]], "largest_force_eV_per_A": 0.056}, "notes_on_the_results": {"warnings": ["The joined cell has rearranged, moving an atom of Pd in PdCoO₂ by 1.4 Å, and another search could end elsewhere.", "The crystals have begun to react or mix, and the values include that. These atoms have lost at least half of their shortest bonds to their own crystal, and are bonded to the other: 1 Pd of PdCoO₂ (from O to W)."]}, "run_times": ["structure search with the learned potential PET-MAD and D3 (88 atoms): 337 s on 16 vCPUs (AMD EPYC).", "r²SCAN+rVV10 relaxation of a slab in our DFT code, 7 runs (32 to 88 atoms): 79 to 453 s each on 16 vCPUs (AMD EPYC).", "r²SCAN+rVV10 single point of a slab in our DFT code, 7 runs (32 to 88 atoms): 29 to 322 s each on 16 vCPUs (AMD EPYC)."]}